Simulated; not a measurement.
{"formula": "CdCON2H4Cl2", "space_group": "P-1", "property": "effective masses", "method": {"name": "r²SCAN+rVV10 without spin–orbit coupling or phonons, as the bare bands' conductivity masses, averaged over each edge's carriers at 300 K", "program": "The DFT code and BoltzTraP2 26.3.1", "known_error": "We have no test on bands as narrow as its holes', whose masses depend strongly on the functional, and whose real carriers often hop as small polarons, while in our tests the electrons' masses of 12 semiconductors were 8% off HSE06's."}, "notes": ["A carrier's mass is the harmonic mean over directions.", "The distance to the next band is the least at one k-point, among the states within 0.1 eV of the edge.", "Coordinates of k are in the reciprocal axes of the conventional cell.", "The remaining notes are on the crystal's structure and ground state.", "The gap in r²SCAN+rVV10 is typically 20 to 30% too narrow, by our tests."], "structure": {"cell": {"a": 3.739, "b": 8.072, "c": 9.648, "alpha": 76.63, "beta": 85.81, "gamma": 83.45}, "sites": [["Cd", "2i", 0.2633, 0.3823, 0.1828], ["C", "2i", 0.3221, 0.9713, 0.3135], ["O", "2i", 0.2145, 0.1228, 0.3245], ["N", "2i", 0.2288, 0.8386, 0.4151], ["N", "2i", 0.4802, 0.0613, 0.8011], ["H", "2i", 0.0828, 0.8579, 0.5041], ["H", "2i", 0.3343, 0.7182, 0.4134], ["H", "2i", 0.3727, 0.182, 0.801], ["H", "2i", 0.3698, 0.964, 0.8697], ["Cl", "2i", 0.19, 0.695, 0.9894], ["Cl", "2i", 0.2933, 0.5015, 0.6816]], "relaxed_in": "r²SCAN+rVV10", "starting_structure": "a measured one from the Crystallography Open Database"}, "values": {"electron_mass_mₑ": 0.6, "electron_masses_by_direction_mₑ": {"at 6° from the normal to the bc plane": 0.47, "at 10° from c": 0.66, "at 9° from the normal to the ac plane": 0.74}, "electron_density_of_states_mass_mₑ": 0.6, "effective_density_of_conduction_states_at_300_K_per_cm3": 1.2e+19, "conduction_bottom_at": "Γ", "distance_to_the_next_conduction_band_eV": 0.77, "hole_mass_mₑ": 14, "hole_masses_by_direction_mₑ": {"at 15° from c": 8.0, "at 30° from a": 20, "at 20° from [1−10]": 31}, "hole_density_of_states_mass_mₑ": 15, "effective_density_of_valence_states_at_300_K_per_cm3": 1.4e+21, "valence_top_at": "zone-boundary point k = (0.5, 0, 0)", "distance_to_the_next_valence_band_eV": 0.01}, "ground_state": {"method": "r²SCAN+rVV10", "program": "dft", "energy_above_hull_meV_per_atom": 11, "magnetic_order": "none"}, "run_times": {"this_property": ["r²SCAN+rVV10 single point with band energies, 5 runs (22 atoms, 36 k-points): from 9 s (bands at 102 k-points) to 14 s (bands at 320 k-points) on 16 vCPUs (AMD EPYC), summing to 59 s.", "BoltzTraP2, band interpolation and Boltzmann transport (22 atoms, 5 bands, 627 irreducible k-points): 10 s on 4 vCPUs (AMD EPYC).", "Together these used 16 vCPU-minutes."]}}